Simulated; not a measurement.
{"formula": "Pr(SO4)(OH)", "space_group": "P2_1/c", "property": "effective masses", "method": {"name": "r²SCAN without spin–orbit coupling or phonons, as the bare bands' conductivity masses, averaged over each edge's carriers at 300 K", "program": "Our DFT code and BoltzTraP2 26.3.1"}, "notes": ["A carrier's mass is the harmonic mean over directions.", "The distance to the next band is the least at one k-point, among the states within 0.1 eV of the edge.", "Real 4f levels, which are left out, can lie within the gap, and then take the place of a band edge.", "Coordinates of k are in the reciprocal axes of the conventional cell.", "The remaining notes are on the crystal's structure and ground state.", "Pr is calculated as trivalent, with its 4f electrons held in the core, so their moment and levels are left out. Its PAW file is pslibrary's, regenerated with an added f projector that was set by agreement with VASP.", "Pr's filled 4f level can really lie above the anions' bands, and narrow the gap greatly.", "The gap in r²SCAN is usually too narrow, unless a real 4f level lies inside it."], "caution": "Some of these results are doubtful; see the notes after them.", "structure": {"cell": {"a": 4.52, "b": 12.578, "c": 7.092, "beta": 111.38}, "sites": [["Pr", "4e", 0.1636, 0.0653, 0.3017], ["H", "4e", 0.2096, 0.6542, -0.028], ["S", "4e", 0.4031, 0.1448, 0.8857], ["O", "4e", 0.198, 0.0688, 0.9482], ["O", "4e", 0.2254, 0.2438, 0.816], ["O", "4e", 0.2368, 0.586, 0.0402], ["O", "4e", 0.3055, 0.6653, 0.441], ["O", "4e", 0.4696, 0.0953, 0.7163]], "relaxed_in": "r²SCAN", "starting_structure": "a measured one from the Crystallography Open Database"}, "values": {"electron_mass_mₑ": 2.5, "electron_masses_by_direction_mₑ": {"at 15° from the normal to the ab plane": 1.4, "at 15° from a": 2.4, "along b": 12}, "electron_density_of_states_mass_mₑ": 2.7, "effective_density_of_conduction_states_at_300_K_per_cm3": 1.1e+20, "conduction_bottom_at": "Γ", "distance_to_the_next_conduction_band_eV": 0.0, "hole_mass_mₑ": 3.4, "hole_masses_by_direction_mₑ": {"at 4° from [10−1]": 1.7, "at 22° from the normal to the bc plane": 3.9, "along b": 42}, "hole_density_of_states_mass_mₑ": 6.3, "effective_density_of_valence_states_at_300_K_per_cm3": 3.9e+20, "valence_top_at": "zone-boundary point k = (0.5, 0.5, −0.5)", "distance_to_the_next_valence_band_eV": 0.0}, "ground_state": {"method": "r²SCAN", "program": "our DFT code", "energy_above_hull_meV_per_atom": 0, "magnetic_order_without_4f_moments": "none"}, "notes_on_the_results": {"notes": ["Two bands meet at the valence top, to within 5 meV."], "on_the_method": {"known_error": "We have no test on bands as narrow as its holes', whose masses depend strongly on the functional, and whose real carriers often hop as small polarons."}}, "run_times": {"this_property": ["Our DFT code, r²SCAN single point with band energies, 5 runs (32 atoms, 24 k-points): from 14 s (bands at 54 k-points) to 35 s (bands at 320 k-points) on 16 vCPUs (AMD EPYC), summing to 2.2 min.", "Our DFT code, r²SCAN single point with band energies (32 atoms, 24 k-points, bands at 1 k-point): 15 s on 4 vCPUs (AMD EPYC).", "BoltzTraP2, band interpolation and Boltzmann transport (32 atoms, 14 bands, 558 irreducible k-points): 8 s on 4 vCPUs (AMD EPYC).", "Together these used 37 vCPU-minutes."]}}